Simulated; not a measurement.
{"material": "amorphous SiO₂/largely crystalline HfO₂ with an oxide layer of 50% Dy and 50% Gd", "family": "dipole layers between amorphous silica and largely crystalline hafnia", "design": {"dopant": "Dy", "codopant": "Gd", "share": 50}, "added_cations_1e14_per_cm2": {"Dy": 3.63, "Gd": 3.63}, "method": "Learned potentials made this structure. NEP89 quenched the two films, and PET-MAD relaxed them, and then, with every mass set to 25 u, melted the middle of the stack at 5000 K, held it at 3200 K for 4.5 ps, cooled it to 1400 K in 9 ps and then to 100 K, and relaxed it. r²SCAN in VASP at 420 eV (PAW, Γ point, dipole correction) then relaxed it for up to 12 steps, towards 0.12 eV/Å. Atoms tagged 0 stayed where the potentials put them, and those tagged 2 moved as one body. A threshold shift is the vacuum step of a blank, which is the same stack with a layer of HfO₂, less this stack's. The learned potential is poor for open 4f shells, so it melted Y in place of Dy, and only the DFT relaxation tells the two apart. There Dy is trivalent, with its 4f electrons held in the core, so their levels are left out of the gap. The learned potential is poor for open 4f shells, so it melted Y in place of Gd, and only the DFT relaxation tells the two apart. There Gd is trivalent, with its 4f electrons held in the core, so their levels are left out of the gap. Our DFT code has no PAW file of Eu, Gd or Yb with 4f in the core, so VASP calculated these cells. The undoped ones are our DFT code's.", "check_against_measurements": "This method missed its check: for six elements, differences between mean shifts were 0.32 V off, where 0.25 was allowed and predicting no change gives 0.44. That supports a large change's direction, and not its size. The other quantities are unchecked. Measured with Dy alone, in other stacks: about −0.25 V from a 1 nm cap, of which an unknown share reached the interface (Van Elshocht et al., Journal of Vacuum Science and Technology B 27, 209, 2009). Measured with Gd alone, in other stacks: about −0.35 V from a cap of unknown dose, though +0.11 V without the gate's silicon overlayer (Caraveo-Frescas et al., Applied Physics Letters, 2012).", "limits": "There is no silicon channel, gate metal or fixed charge, and the layer was put at the interface by hand. The potentials have no explicit long-range electrostatics. PET-MAD's energies favour large dipoles more than r²SCAN's do, so it probably exaggerates differences between layers. The slab's free faces can set its gap. The melt's height is fixed by an assumed volume for each oxide, which the added thickness mostly repeats.", "note": "This is one small glass. Its step scatters from glass to glass by 0.6 to 1.2 V, depending on the layer, so only the mean of many is a prediction. A state's shares are of its weight inside VASP's PAW spheres, and another division would give other shares.", "caution": "Some of these results are doubtful; see the notes after them.", "zero_of_the_shifts": "The blank only adds HfO₂ to HfO₂, which should shift nothing, yet its vacuum step lies 0.26 ± 0.05 V from that of the stack with no layer, for an unknown cause. So the zero of these shifts is unsure by about that much, and those from the blank were mostly more negative than the measured ones.", "threshold_shift_of_all_cells_V": {"mean": -0.397, "standard_error": 0.07, "cells": 128, "mean_from_the_stack_with_no_layer": -0.133}, "r2SCAN": {"vacuum_step_hafnia_less_silica_eV": -0.641, "slab_gap_eV": 4.178, "highest_filled_state_shares": {"Si": 0.0, "O": 0.93, "Hf": 0.03, "Gd": 0.03, "Dy": 0.01}, "lowest_empty_state_shares": {"Si": 0.0, "O": 0.15, "Hf": 0.85, "Gd": 0.0, "Dy": 0.0}, "threshold_shift_V": -0.778, "largest_force_left_eV_per_angstrom": 0.429, "dopants": {"Dy": {"effective_coordination_number": 5.51, "oxygen_bond_angstrom": 2.257, "share_of_its_oxygens_on_Si": 0.32, "share_of_its_oxygens_on_Hf": 0.74}, "Gd": {"effective_coordination_number": 5.49, "oxygen_bond_angstrom": 2.309, "share_of_its_oxygens_on_Si": 0.38, "share_of_its_oxygens_on_Hf": 0.67}}, "Si_O_Si_bridges": 43, "oxygens_on_one_Si": 10, "O_O_bonds": 0}, "structure_from_the_learned_potentials": {"cell_angstrom": [10.5, 10.5, 29.0], "elements": "Si O O Si Si Si Si O O Si Si O Si O O O O O O Si O O Si O O O O Si O Si O Si O O O O O O Si O O O Si O Si O Si Si O Si O Si Si O O Si O O O O O O O Si O Si O O O O O O O O O Hf Hf Hf O O O Hf O Hf O Hf O Hf Hf Hf O O O Hf O O Hf Hf O O Hf Hf O O O Hf O O Hf O O Hf O O O O O Hf Hf O O Hf O O Hf O O Hf Hf O O O O O O O O O O O Hf O O O O O O Gd Gd Dy O Dy O O Dy Dy O O O Gd O Gd O O", "tags": "00011000001101010111011001100101111101110100111110001101111001001010101012121222221222212211211211212121112211121121212211221222211121121121112211111111111111111111", "positions_angstrom": [[0.76, 0.581, 5.797], [4.452, 4.374, 7.963], [8.65, 3.185, 6.686], [3.729, 3.748, 12.012], [9.883, 5.375, 10.161], [4.683, 7.5, 6.496], [5.706, 1.906, 5.89], [0.191, 9.733, 6.504], [2.17, 0.05, 5.144], [8.631, 1.666, 6.097], [6.064, 7.175, 10.501], [4.457, 7.225, 10.265], [9.533, 9.768, 7.646], [0.484, 5.962, 13.667], [4.379, 6.017, 5.884], [10.246, 6.9, 9.661], [1.183, 1.844, 6.722], [1.752, 0.337, 11.108], [2.709, 6.486, 14.939], [8.192, 0.588, 12.849], [5.341, 3.475, 5.625], [5.776, 10.307, 9.329], [7.69, 5.706, 12.445], [3.704, 10.429, 7.4], [3.813, 7.754, 7.852], [4.463, 10.463, 11.6], [0.581, 4.834, 11.131], [9.352, 4.511, 7.29], [2.787, 3.875, 5.986], [1.032, 4.762, 12.688], [4.206, 8.718, 5.506], [1.093, 6.362, 15.177], [10.278, 9.582, 9.093], [7.654, 4.45, 13.425], [7.089, 0.58, 11.623], [9.744, 0.586, 12.285], [7.197, 1.58, 5.347], [6.434, 8.615, 11.175], [3.236, 4.351, 9.04], [6.248, 6.066, 11.678], [8.646, 0.603, 7.339], [3.937, 4.036, 10.445], [1.56, 3.396, 6.934], [2.054, 3.38, 8.479], [3.207, 7.277, 9.245], [0.604, 3.405, 13.445], [0.423, 8.355, 9.962], [3.253, 0.941, 11.057], [2.024, 8.272, 9.68], [7.62, 7.162, 7.645], [9.89, 1.242, 5.104], [4.726, 0.668, 8.43], [5.947, 10.136, 10.951], [3.127, 2.23, 12.057], [8.622, 8.436, 7.642], [0.631, 10.222, 12.148], [6.981, 6.912, 9.163], [3.733, 1.344, 9.554], [4.959, 3.944, 12.989], [9.582, 4.357, 8.886], [0.354, 4.46, 6.655], [0.26, 8.761, 11.534], [4.675, 0.869, 5.17], [4.265, 4.461, 6.339], [7.919, 1.826, 13.876], [3.661, 10.243, 5.774], [2.549, 5.813, 9.119], [8.454, 5.859, 7.061], [2.666, 4.832, 12.634], [5.608, 1.663, 7.506], [8.631, 5.456, 11.146], [6.298, 7.531, 6.758], [6.125, 1.397, 16.368], [6.535, 1.562, 23.894], [4.825, 6.69, 17.988], [5.097, 1.561, 22.368], [3.974, 1.086, 16.683], [10.352, 5.056, 22.364], [6.209, 10.31, 22.081], [8.98, 5.055, 23.832], [3.683, 6.816, 21.889], [10.347, 1.56, 22.365], [9.814, 5.075, 20.103], [5.094, 8.562, 22.374], [3.681, 10.314, 21.886], [7.682, 10.309, 23.466], [8.941, 3.301, 21.881], [3.72, 6.838, 19.595], [7.685, 6.809, 23.466], [7.686, 3.306, 23.464], [10.091, 1.784, 15.579], [2.045, 6.33, 18.59], [3.724, 8.566, 23.846], [8.737, 3.199, 19.789], [7.644, 1.517, 20.221], [8.935, 6.811, 21.882], [3.781, 10.195, 19.818], [6.324, 1.646, 18.617], [1.283, 8.561, 23.893], [5.054, 10.402, 18.246], [2.432, 6.811, 23.471], [0.514, 5.115, 18.258], [6.218, 3.309, 22.073], [2.586, 8.697, 19.414], [4.939, 4.377, 15.845], [3.588, 3.162, 19.715], [0.969, 3.308, 22.073], [6.541, 5.057, 23.894], [0.853, 1.795, 18.263], [2.96, 9.793, 16.53], [2.101, 1.95, 16.706], [2.434, 3.308, 23.467], [7.547, 3.862, 16.112], [4.53, 2.676, 18.027], [0.961, 6.81, 22.08], [4.972, 8.472, 20.231], [0.959, 10.312, 22.08], [8.817, 7.055, 19.727], [2.43, 10.312, 23.47], [8.976, 8.561, 23.836], [1.789, 3.665, 19.025], [6.926, 8.131, 14.542], [3.725, 1.561, 23.842], [3.69, 3.307, 21.885], [6.352, 5.068, 17.174], [6.21, 6.812, 22.082], [1.288, 5.058, 23.893], [10.346, 8.561, 22.366], [5.101, 5.058, 22.369], [7.732, 8.781, 19.59], [3.892, 1.52, 14.772], [10.177, 8.619, 20.222], [8.932, 10.311, 21.879], [4.442, 4.974, 20.176], [4.927, 1.574, 20.29], [6.536, 8.56, 23.896], [7.964, 0.554, 18.043], [2.495, 1.2, 19.355], [1.283, 1.564, 23.895], [0.007, 10.441, 18.158], [8.991, 10.391, 19.697], [6.46, 6.507, 15.691], [3.729, 5.06, 23.838], [8.975, 1.556, 23.839], [7.391, 8.995, 16.263], [7.386, 6.357, 18.505], [10.205, 1.658, 20.177], [9.278, 3.743, 14.889], [2.835, 8.79, 14.722], [8.245, 0.519, 15.918], [7.037, 3.589, 18.742], [5.979, 2.834, 14.647], [8.031, 7.031, 13.299], [4.945, 8.139, 14.15], [1.574, 1.756, 14.583], [6.278, 8.348, 18.045], [1.4, 10.192, 13.588], [9.906, 3.291, 18.099], [7.938, 9.833, 13.836], [4.662, 5.83, 14.339], [10.017, 6.898, 18.147], [1.036, 8.489, 17.95], [0.843, 7.876, 15.699], [0.501, 5.159, 16.131]]}, "structure_after_r2SCAN": {"cell_angstrom": [10.5, 10.5, 29.0], "elements": "Si O O Si Si Si Si O O Si Si O Si O O O O O O Si O O Si O O O O Si O Si O Si O O O O O O Si O O O Si O Si O Si Si O Si O Si Si O O Si O O O O O O O Si O Si O O O O O O O O O Hf Hf Hf O O O Hf O Hf O Hf O Hf Hf Hf O O O Hf O O Hf Hf O O Hf Hf O O O Hf O O Hf O O Hf O O O O O Hf Hf O O Hf O O Hf O O Hf Hf O O O O O O O O O O O Hf O O O O O O Gd Gd Dy O Dy O O Dy Dy O O O Gd O Gd O O", "tags": "00011000001101010111011001100101111101110100111110001101111001001010101012121222221222212211211211212121112211121121212211221222211121121121112211111111111111111111", "positions_angstrom": [[0.76, 0.581, 5.797], [4.452, 4.374, 7.963], [8.65, 3.185, 6.686], [3.774, 3.626, 11.964], [9.946, 5.355, 10.128], [4.683, 7.5, 6.496], [5.706, 1.906, 5.89], [0.191, 9.733, 6.504], [2.17, 0.05, 5.144], [8.631, 1.666, 6.097], [6.11, 7.144, 10.51], [4.5, 7.192, 10.269], [9.533, 9.768, 7.646], [0.592, 6.001, 13.468], [4.379, 6.017, 5.884], [10.286, 6.866, 9.579], [1.183, 1.844, 6.722], [1.72, 0.284, 11.007], [2.816, 6.601, 14.716], [8.226, 0.554, 12.752], [5.341, 3.475, 5.625], [5.777, 10.295, 9.309], [7.796, 5.637, 12.418], [3.704, 10.429, 7.4], [3.813, 7.754, 7.852], [4.413, 10.348, 11.535], [0.687, 4.802, 11.025], [9.352, 4.511, 7.29], [2.787, 3.875, 5.986], [1.088, 4.727, 12.594], [4.206, 8.718, 5.506], [1.208, 6.447, 14.954], [10.303, 9.558, 9.07], [7.74, 4.372, 13.382], [7.022, 0.608, 11.616], [9.72, 0.547, 12.069], [7.197, 1.58, 5.347], [6.484, 8.602, 11.136], [3.241, 4.334, 9.039], [6.318, 6.04, 11.694], [8.646, 0.603, 7.339], [3.957, 3.951, 10.41], [1.56, 3.396, 6.934], [2.054, 3.38, 8.479], [3.242, 7.262, 9.256], [0.596, 3.385, 13.336], [0.447, 8.313, 9.918], [3.225, 0.857, 11.011], [2.058, 8.258, 9.681], [7.62, 7.162, 7.645], [9.89, 1.242, 5.104], [4.726, 0.668, 8.43], [5.936, 10.104, 10.932], [3.102, 2.134, 12.038], [8.622, 8.436, 7.642], [0.592, 10.169, 12.046], [7.0, 6.882, 9.157], [3.732, 1.336, 9.542], [5.044, 3.766, 12.878], [9.582, 4.357, 8.886], [0.354, 4.46, 6.655], [0.251, 8.687, 11.483], [4.675, 0.869, 5.17], [4.265, 4.461, 6.339], [8.124, 1.76, 13.842], [3.661, 10.243, 5.774], [2.58, 5.803, 9.132], [8.454, 5.859, 7.061], [2.735, 4.709, 12.61], [5.608, 1.663, 7.506], [8.701, 5.395, 11.108], [6.298, 7.531, 6.758], [6.147, 1.315, 16.136], [6.611, 1.477, 23.568], [4.906, 6.648, 17.728], [5.172, 1.476, 22.042], [3.993, 0.972, 16.535], [10.428, 4.971, 22.038], [6.285, 10.225, 21.755], [9.055, 4.97, 23.506], [3.759, 6.731, 21.563], [10.423, 1.476, 22.039], [9.925, 4.988, 19.828], [5.17, 8.477, 22.048], [3.757, 10.229, 21.56], [7.758, 10.224, 23.14], [9.017, 3.216, 21.555], [3.795, 6.77, 19.335], [7.761, 6.724, 23.14], [7.761, 3.221, 23.138], [10.31, 1.693, 15.641], [2.155, 6.23, 18.338], [3.799, 8.481, 23.52], [8.838, 3.138, 19.484], [7.73, 1.47, 19.937], [9.011, 6.726, 21.556], [3.788, 10.104, 19.512], [6.364, 1.602, 18.385], [1.359, 8.476, 23.567], [5.112, 10.335, 17.996], [2.508, 6.726, 23.145], [0.628, 5.072, 18.009], [6.294, 3.224, 21.747], [2.644, 8.562, 19.249], [4.979, 4.309, 15.649], [3.604, 3.078, 19.404], [1.044, 3.224, 21.747], [6.616, 4.972, 23.568], [0.832, 1.752, 17.752], [2.921, 9.686, 16.585], [2.275, 2.057, 16.368], [2.51, 3.224, 23.141], [7.562, 3.794, 16.001], [4.626, 2.66, 17.772], [1.037, 6.726, 21.754], [5.052, 8.41, 19.924], [1.035, 10.227, 21.754], [8.9, 6.971, 19.446], [2.506, 10.227, 23.144], [9.051, 8.476, 23.511], [1.799, 3.515, 18.713], [7.049, 8.036, 14.424], [3.801, 1.476, 23.516], [3.766, 3.222, 21.559], [6.33, 5.024, 17.036], [6.286, 6.727, 21.757], [1.364, 4.973, 23.567], [10.422, 8.476, 22.04], [5.177, 4.973, 22.044], [7.822, 8.682, 19.394], [3.798, 0.808, 14.56], [10.262, 8.56, 19.912], [9.007, 10.226, 21.553], [4.494, 4.87, 19.845], [4.939, 1.487, 19.992], [6.611, 8.475, 23.57], [7.876, 0.366, 17.835], [2.582, 1.049, 18.787], [1.358, 1.479, 23.569], [-0.056, 10.404, 17.808], [9.042, 10.321, 19.408], [6.552, 6.398, 15.513], [3.804, 4.975, 23.512], [9.051, 1.471, 23.513], [7.577, 8.86, 16.12], [7.432, 6.278, 18.309], [10.277, 1.603, 19.798], [9.447, 3.725, 15.02], [3.025, 8.974, 14.577], [8.374, 0.368, 15.783], [7.104, 3.53, 18.533], [6.216, 2.849, 14.522], [8.199, 6.962, 13.221], [5.101, 8.132, 14.021], [1.693, 1.714, 14.338], [6.358, 8.327, 17.873], [1.335, 10.18, 13.481], [9.921, 3.316, 17.707], [7.996, 9.769, 13.698], [4.726, 5.8, 14.134], [10.079, 6.793, 17.871], [1.069, 8.477, 17.735], [0.901, 7.936, 15.472], [0.676, 5.195, 15.905]]}, "notes_on_the_results": {"known_limit": "Where our DFT code holds a lanthanide's 4f shell in the core, it uses pslibrary's PAW files with an added f projector. That projector was set by agreement with VASP, so a repeat in VASP isn't wholly independent. "}, "run_times": ["melt and quench of 2 cells with the learned potential PET-MAD, 64 runs (164 atoms): 2,118 to 5,476 s each on 4 vCPUs (AMD EPYC, Intel Xeon).", "r²SCAN relaxation in VASP, 128 runs (164 atoms): 1,031 to 5,583 s each on 16 vCPUs (AMD EPYC, Intel Xeon).", "HSE06 single point in VASP, 4 runs (164 atoms): 1,487 to 2,239 s each on 16 vCPUs (AMD EPYC)."]}